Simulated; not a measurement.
{"formula": "LiMoF4", "space_group": "P2_1/c", "property": "altermagnetism and spin splitting", "method": {"name": "r²SCAN+U (U = 2.7 eV on Mo)", "program": "dft", "known_error": "Its classing of a given order agreed with a second analysis for all 137 antiferromagnets in our tests, and r²SCAN overstated the largest splitting by 40% in the one metal that we set against photoemission (Yang et al., arXiv:2405.12575)."}, "notes": ["These values belong to the calculated collinear order, which may well not be the real one, and another order would have others.", "In the calculated order, spins are opposed in all of the Mo–Mo pairs at 3.77 Å and in none at 4.79 Å. The real crystal's pattern can be another.", "The remaining notes are on the crystal's structure and ground state.", "The gap in r²SCAN+U may be too narrow, but a U on Mo or W can also open a gap in a crystal that is really a metal.", "r²SCAN+U can choose the wrong magnetic order, or give one to a crystal that really has none."], "caution": "Some of these results are doubtful; see the notes after them.", "values": {"is_altermagnet": true, "largest_spin_moment_within_a_sphere_μB": 1.71, "wave_type": "d", "mean_splitting_in_the_top_1_eV_of_filled_states_eV": 0.017, "mean_splitting_in_the_bottom_1_eV_of_empty_states_eV": 0.047, "largest_splitting_in_those_filled_states_eV": 0.074, "is_clearly_below_other_sorts_of_order": false, "best_other_order_less_best_altermagnet_meV_per_magnetic_atom": 0.1}, "structure": {"cell": {"a": 5.63, "b": 4.789, "c": 5.815, "beta": 113.26}, "sites": [["Li", "2a", 0, 0, 0], ["Mo", "2d", 0.5, 0, 0.5], ["F", "4e", 0.1631, 0.2165, 0.3411], ["F", "4e", 0.3389, 0.7029, 0.6555]], "relaxed_in": "r²SCAN+U (U = 2.7 eV on Mo)", "starting_structure": "a calculated one from the Alexandria database"}, "ground_state": {"method": "r²SCAN+U", "program": "dft", "energy_above_hull_meV_per_atom": 15, "magnetic_order": "antiferromagnetic"}, "notes_on_the_results": {"notes": ["It is an altermagnet, of d-wave type. No translation or inversion takes one spin's atoms to the other's, but a twofold screw rotation does. So the two spins' bands are split, with a sign that changes across two surfaces through Γ. Of the orders that were searched, the best that isn't an altermagnet lies within 0.5 meV per Mo of it, which is too close to rank. That compares the best order of each sort on the structure and k-points of the search's rougher runs, and so leaves out what each gains by relaxing. An order that alternates from cell to cell is no altermagnet. For each of the 7 distinct ways to double the cell, the one that is most like this order was also run, with no atom moved from this order's own relaxed structure. The lowest of those, which alternates across the (100) planes, lies within 0.5 meV per Mo of it, which is too close to rank. The energy that is given for the best other order counts the lowest of the doubled cells too.", "The splittings leave out spin–orbit coupling, and are between each band and the same band of the other spin at its k-point. A mean splitting is over a mesh of 1,009 k-points that is skewed to keep off the planes where symmetry allows no splitting. The largest splitting found in the top 1 eV of the filled states is 0.074 eV, between −0.36 and −0.29 eV from the valence top, at a point near k = (0.21, 0.27, 0.2). Bands are paired in order of energy, which understates a splitting where they cross. Here k is in the reciprocal axes of the conventional cell."]}, "run_times": {"this_property": ["r²SCAN+U single point with band energies (12 atoms, 256 k-points, bands at 504 k-points, spin-polarised): 40 s on 16 vCPUs (Intel Xeon).", "r²SCAN+U single point, 8 runs (spin-polarised): from 18 s (12 atoms, 192 k-points) to 42 s (24 atoms, 96 k-points) on 16 vCPUs, summing to 3.8 min.", "Together these used 71 vCPU-minutes."]}}